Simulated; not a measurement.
{"formula": "HfZrPd2Ag2In2", "space_group": "P-4m2", "property": "relaxed structure and formation energy", "method": {"name": "r²SCAN", "program": "dft", "known_error": "On alloys and other crystals with few anions or none in our tests, it missed measured formation enthalpies by 0.05 eV per atom and volumes by 1.5% on average. Its competing phases and elements may have used any of our builds. Put on one zero, their energies agreed within 0.13 meV per atom in nine of ten, but about one magnetic run in fifty ended in another state."}, "notes": ["A learned potential took the relaxation's first steps, and DFT finished it. No distortion of lower symmetry was looked for, except any that an order of spins or orbitals brings, so the crystal may be unstable against one.", "The values with spin–orbit coupling rest on a further run, with no atom moved. All the others leave it out.", "The hull is built from a list of measured and predicted phases of these elements, in the same method. Most of those were relaxed by a learned potential and then loosely by DFT, which in a few left the potential's cell as it was.", "In our tests the cohesive energies of 22 transition metals missed by 0.4 eV per atom on average, and a compound carries its elements' errors in proportion.", "The states at the Fermi level are averaged over about 0.1 eV.", "A label such as In1 counts that element's sites, in the structure's order.", "Our list of phases has no other structure of this formula, so none was compared."], "structure": {"cell": {"a": 4.671, "c": 6.719}, "sites": [["Hf", "1a", 0, 0, 0], ["Zr", "1c", 0.5, 0.5, 0.5], ["Pd", "2g", 0, 0.5, 0.2442], ["Ag", "2g", 0, 0.5, 0.7532], ["In", "1b", 0.5, 0.5, 0], ["In", "1d", 0, 0, 0.5]], "relaxed_in": "r²SCAN", "before_relaxation": {"source": "a calculated one from the Open Quantum Materials Database", "space_group": "P-4m2", "cell": {"a": 4.715, "c": 6.693}, "sites": [["Hf", "1a", 0, 0, 0], ["Zr", "1c", 0.5, 0.5, 0.5], ["Pd", "2g", 0, 0.5, 0.2444], ["Ag", "2g", 0, 0.5, 0.7533], ["In", "1b", 0.5, 0.5, 0], ["In", "1d", 0, 0, 0.5]]}}, "values": {"formation_energy_eV_per_atom": -0.443, "energy_above_hull_meV_per_atom": 45, "cohesive_energy_eV_per_atom": 4.29, "band_gap_eV": 0.0, "states_at_fermi_level_per_eV_per_atom": 0.36, "unenhanced_sommerfeld_coefficient_mJ_per_K2_per_mol_of_atoms": 0.86, "density_g_per_cm3": 10.51, "volume_Å3_per_atom": 18.33, "magnetic_order": "none", "formation_energy_with_spin_orbit_eV_per_atom": -0.444, "band_gap_with_spin_orbit_eV": 0.0, "states_at_fermi_level_with_spin_orbit_per_eV_per_atom": 0.37, "dimensions_of_bonding": 3, "is_polar": false, "nearest_neighbours_Å": {"Hf–Pd": 2.85, "Pd–In": 2.85, "Ag–In": 2.86, "Hf–Ag": 2.86, "Zr–Ag": 2.89}, "neighbours": {"Hf": "4 Pd at 2.85 Å, 4 Ag at 2.86 Å and 6 In (4 at 3.30 and 2 at 3.36 Å)", "Zr": "4 Ag at 2.89 Å, 4 Pd at 2.90 Å and 6 In (4 at 3.30 and 2 at 3.36 Å)", "Pd": "2 Hf at 2.85 Å, 4 In (2 at 2.85 and 2 at 2.90 Å), 2 Zr at 2.90 Å and 5 Ag at 3.30 Å", "Ag": "2 Hf at 2.86 Å, 4 In (2 at 2.86 and 2 at 2.89 Å), 2 Zr at 2.89 Å and 5 Pd at 3.30 Å", "In1": "4 Pd at 2.85 Å, 4 Ag at 2.86 Å, 4 Hf at 3.30 Å and 2 Zr at 3.36 Å", "In2": "4 Ag at 2.89 Å, 4 Pd at 2.90 Å, 4 Zr at 3.30 Å and 2 Hf at 3.36 Å"}, "lowest_mixture_of_other_formulas": [{"formula": "ZrPdIn", "space_group": "P-62c", "share_of_atoms": 0.25, "formation_energy_eV_per_atom": -0.683, "structure_is_from": "our own calculations"}, {"formula": "Hf2Pd2In", "space_group": "P4_2/mnm", "share_of_atoms": 0.208, "formation_energy_eV_per_atom": -0.685, "structure_is_from": "the Materials Project"}, {"formula": "Ag", "share_of_atoms": 0.208}, {"formula": "ZrAgIn2", "space_group": "P4/mmm", "share_of_atoms": 0.167, "formation_energy_eV_per_atom": -0.317, "structure_is_from": "Alexandria"}, {"formula": "Pd2HfIn", "space_group": "Fm-3m", "share_of_atoms": 0.167, "formation_energy_eV_per_atom": -0.733, "structure_is_from": "the Materials Project"}], "energy_above_that_mixture_meV_per_atom": 45}, "notes_on_the_results": {"notes": ["The formation energy is relative to hcp Hf, ω-Zr (lower in r²SCAN than its usual form), fcc Pd (ferromagnetic in r²SCAN, unlike the real metal; the moments lower that metal by about 10 meV per Pd atom), fcc Ag and tetragonal In.", "No lower state came from starting with parallel or opposed spins."]}, "run_times": {"relaxation_and_ground_state": ["The learned potential PET-MAD, first guess at the structure, which DFT may not use (8 atoms): 15 s on 4 vCPUs (AMD EPYC).", "r²SCAN single point, 10 runs: from 9 s (8 atoms, 216 k-points, light settings) to 48 s (16 atoms, 128 k-points, spin-polarised, light settings) on 4 vCPUs (AMD EPYC), summing to 4.0 min.", "r²SCAN single point (16 atoms, 108 k-points, spin-polarised, light settings): 16 s on 16 vCPUs (AMD EPYC).", "r²SCAN relaxation (8 atoms, 256 k-points, 4 steps): 26 s on 4 vCPUs (AMD EPYC).", "r²SCAN relaxation (8 atoms, 640 k-points, 4 steps): 14 s on 16 vCPUs (AMD EPYC).", "r²SCAN single point with band energies (8 atoms, 294 k-points, bands at 157 k-points): 42 s on 4 vCPUs (AMD EPYC).", "r²SCAN single point with density of states (8 atoms, 108 k-points, 864-point k-mesh for the density of states): 25 s on 4 vCPUs (AMD EPYC).", "r²SCAN+SOC single point with density of states (8 atoms, 108 k-points, 864-point k-mesh for the density of states): 26 s on 16 vCPUs (AMD EPYC).", "Together these used 38 vCPU-minutes."]}}